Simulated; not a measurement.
{"formula": "Y2Fe3Ge4", "space_group": "Cmce", "property": "Bader charges", "method": {"name": "r²SCAN, with Bader's analysis of the density", "program": "our DFT code", "known_error": "In our tests on over 100 crystals, our DFT code's and VASP's mean charges of an element differed by 0.01 e in the median, and by about 0.3 e at most, in perchlorates, where our DFT code's match a calculation with all the electrons."}, "notes": ["Sites are numbered by element in the order of the structure's list, and are given only where an element's atoms differ by 0.05 e or more.", "A Bader charge is not an oxidation state: in a salt it's usually smaller, and in an alloy it also counts how the atoms share the space.", "Our own script averages the atoms' charges, and gives any maximum of the density on a bond between two like atoms of a non-metal or metalloid to those atoms.", "Electrons between the atoms, as in an electride, count as an atom's unless the density has a maximum there.", "The remaining notes are on the crystal's structure and ground state.", "r²SCAN puts the magnetic metals Cr, Fe and Co too low in energy beside many of their compounds, so one that has been made can seem unstable, most of all where that element is among its competing phases.", "r²SCAN can give a metal moments that are too large, or that the real one lacks, and can choose the wrong order."], "structure": {"cell": {"a": 5.504, "b": 15.009, "c": 7.394}, "sites": [["Y", "8f", 0, 0.111, 0.4098], ["Fe", "4a", 0, 0, 0], ["Fe", "8e", 0.25, 0.2835, 0.25], ["Ge", "8e", 0.25, 0.448, 0.25], ["Ge", "8f", 0, 0.1875, 0.0388]], "relaxed_in": "r²SCAN", "starting_structure": "a calculated one from the Alexandria database"}, "values": {"mean_charges_e": {"Y": 1.61, "Fe": 0.06, "Ge": -0.85}, "charges_of_unlike_sites_e": {"Ge1": -0.79, "Ge2": -0.91}, "mean_basin_volumes_Å3": {"Y": 15.0, "Fe": 13.9, "Ge": 20.3}}, "ground_state": {"method": "r²SCAN", "program": "our DFT code", "energy_above_hull_meV_per_atom": 117, "magnetic_order": "antiferromagnetic"}, "run_times": {"this_property": ["Our DFT code, r²SCAN single point with Bader charges (36 atoms, 160 k-points, spin-polarised): 5.9 min on 16 vCPUs (Intel Xeon)."]}}